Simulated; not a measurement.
{"series": "H beside an impurity on one O site of amorphous InGaZnO₄ (at O76) in a stack of amorphous Al₂O₃ on amorphous InGaZnO₄, by the impurity", "what_changes": "the impurity", "about": "These values are gathered from the members' own records, and the series may have further members that aren't given here. A pair of members is compared in the methods that have both. The methods disagree on it if two put it in opposite orders, each by more than any stated margin, and it's otherwise too close to tell if one is within that margin. Signs are counted likewise. A percentage is null where the mean size is within the margin. Agreement between methods doesn't show that they're right.", "quantities": [{"quantity": "the binding energy against the free atoms or radicals, in eV, with the Fermi level at mid-gap in amorphous InGaZnO₄", "methods_and_checks": ["Plane-wave PAW DFT, with waves that fade out about a cutoff of 510 eV and end at 561, the one k-point (¼, ¼, ¼) and 0.01 eV of Gaussian smearing. The meta-GGA r²SCAN and the screened hybrid HSE06 each relaxed all the atoms, at a fixed lattice. The learned potential PET-MAD proposed the forms. Each defect is in its lowest held charge, and a group such as OH is whole unless a note says otherwise. A layer's band edges are calculated apart, in the same functional on a k-mesh, and lined up by the potential at its inner atoms. They are the bulk material's, and lack a thin layer's confinement, though a monolayer's are those of the lone sheet. A crystal's have r²SCAN's shift from spin–orbit coupling, which nothing else has, and a glass's lie in the tails of its bands. Against 10 measured activation energies of H₂'s reaction with dangling bonds and of the H's loss, with zero-point terms, HSE06 was 0.35 eV off on average (16% of their size). That missed our marks, but beat predicting no change between like cases. The others' mean misses were: HISS 0.36 eV (17%), r²SCAN 0.39 eV (18%). At the Si and Ge of a channel, its barriers counted from H₂ in the gas were on average 0.33 eV too low (21%), and its energies to free an H atom 0.48 eV too high (18%). Some of the measured barriers count from H₂ dissolved in the oxide, which could move that first error by 0.1 eV (6%) either way. Those are all in Si, SiGe, SiC or SiO₂, and no other material's, passivant's or step's energy was checked. r²SCAN's anharmonic X–H stretches were on average 2.6% from 12 measured ones, some of them on free surfaces. That failed our check, as it did no better between like cases than predicting no change. Against 10 measured levels of dangling bonds at Si and SiC under SiO₂, HSE06 was 0.58 eV off on average (28% of the gap). That failed our check, as it did no better between like cases than predicting no change. On Si its +1/0 levels were on average 0.31 eV too low (28%), and its 0/−1 levels 0.13 eV too high (12%). On SiC those of a C adatom over a second-layer C, which may not be the measured centre, were 2.01 eV too high (62%). Against 46 measured levels of main-group defects in bulk crystals, placed in the middle of such stacks' channels, HSE06 gave a value for 43, and was 0.13 eV off on average (7% of the gap). That missed our marks, but beat predicting no change between like cases. Against 24 measured levels of transition metals placed likewise, HSE06 was 0.18 eV off on average (13% of the gap). That passed our check. Against 9 measured levels in insulators, which are less surely assigned, HSE06 gave a value for 7, and was 0.54 eV off on average (8% of the insulator's calculated gap), mostly too low. That missed our marks, but beat predicting no change between like cases. Against 36 measured valence offsets at insulators, HSE06 was 0.73 eV off on average (36% of their size), mostly too low. That missed our marks, but beat predicting no change between like cases. HSE06's isotropic hyperfine couplings were a median of 22% from 9 measured ones. That missed our marks, but beat predicting no change between like cases. For amorphous Al₂O₃ on amorphous InGaZnO₄, the HSE06 barrier for holes from amorphous InGaZnO₄ into amorphous Al₂O₃, as a mean over its interfaces, is 1.21 eV (127%) under one laboratory's measurement, and has the opposite sign, so which side's band edge is the higher is probably wrong here."], "members": [{"member": "C", "note": "At mid-gap HSE06 has the charge +6 when bare, and +7 with the passivant. In HSE06's charge +7 and +5 the passivant isn't bonded to C271, as it is in the rest. A level between the two sorts moves the passivant, which may have a barrier. Bare: In HSE06 these atoms have left their sites in the clean stack, by up to 2.2 Å: in charge +6, Zn45, Zn48, O87, O93 and O128; in charge +4, Zn45, Zn48, O93 and O128. The energies and levels of such a charge include that rearrangement. Bare: In HSE06's charge +6 and +4 the stack has rebonded well beyond the defect, and an atom over 5 Å away has moved by over 1 Å. Its energy and levels include that rearrangement. Bare: In HSE06 the far atoms' potential fits the model of charge +6 and +4 poorly, so its correction is less sure. With the passivant: In HSE06 these atoms have left their sites in the clean stack, by up to 2.0 Å: in charge +7, In24, Zn45, Zn48, O87, O93 and O128; in charge +5, In24, Zn45, Zn48, O67, O93 and O128; in charge +4, Zn45, Zn48, O67, O93 and O128; in charge +3 and +2, Zn45, O93 and O128; in charge +1, O93 and O128. The energies and levels of such a charge include that rearrangement. With the passivant: In charge +5 and +4 the atoms ended in different forms in HSE06 and r²SCAN, so part of their difference is one of structure. With the passivant: In HSE06's charge +7, +5, +4, +3, +2 and +1 the stack has rebonded well beyond the defect, and an atom over 5 Å away has moved by over 1 Å. Its energy and levels include that rearrangement. With the passivant: In HSE06 the far atoms' potential fits the model of charge +7, +5 and +4 poorly, so its correction is less sure.", "HSE06": 2.72, "HISS": 2.76, "r²SCAN": 2.49}, {"member": "N", "note": "At mid-gap HSE06 has the charge +4 when bare, and +5 with the passivant. This site's other passivants may count from the higher form, so their energies needn't compare with these. Bare: In HSE06 these atoms have left their sites in the clean stack, by up to 2.6 Å: in charge +5 and +4, In24, Zn45, Zn48, Zn52, O93 and O128; in charge +3, In24, Zn45, Zn48, O93 and O128; in charge +2, Zn45, Zn48, O93 and O128; in charge +1, O93 and O128; in charge −1, O93. The energies and levels of such a charge include that rearrangement. Bare: In charge +3 the atoms ended in different forms in HSE06 and r²SCAN, so part of their difference is one of structure. Bare: In HSE06's charge +5, +4, +3, +2 and +1 the stack has rebonded well beyond the defect, and an atom over 5 Å away has moved by over 1 Å. Its energy and levels include that rearrangement. Bare: In HSE06 the far atoms' potential fits the model of charge +5, +4 and +3 poorly, so its correction is less sure. With the passivant: In HSE06 these atoms have left their sites in the clean stack, by up to 2.6 Å: in charge +6, +5 and +4, In24, Zn45, Zn48, Zn52, Zn60, O93 and O128; in charge +3 and +2, Zn45, Zn48, O93 and O128. The energies and levels of such a charge include that rearrangement. With the passivant: In charge +1 and 0 the atoms ended in different forms in HSE06 and r²SCAN, so part of their difference is one of structure. With the passivant: In HSE06's charge +6, +5 and +4 the stack has rebonded well beyond the defect, and an atom over 5 Å away has moved by over 1 Å. Its energy and levels include that rearrangement. With the passivant: In HSE06 the far atoms' potential fits the model of charge +6, +5, +4, +3 and +2 poorly, so its correction is less sure.", "HSE06": 3.83, "HISS": 4.0, "r²SCAN": 3.51}], "agreement": {"margin": 0.05, "all methods": {"on_each_member's_sign": {"agree": 2, "disagree": 0}, "on_each_pair's_order": {"agree": 1, "disagree": 0}}, "HISS against HSE06": {"on_each_member's_sign": {"agree": 2, "disagree": 0}, "on_each_pair's_order": {"agree": 1, "disagree": 0}, "mean_difference": 0.105, "mean_absolute_difference_as_percent_of_the_mean_size": 3.2, "mean_absolute_difference_in_changes_between_members_as_percent_of_their_mean_size": 11.7}, "r²SCAN against HSE06": {"on_each_member's_sign": {"agree": 2, "disagree": 0}, "on_each_pair's_order": {"agree": 1, "disagree": 0}, "mean_difference": -0.275, "mean_absolute_difference_as_percent_of_the_mean_size": 8.4, "mean_absolute_difference_in_changes_between_members_as_percent_of_their_mean_size": 8.1}}}, {"quantity": "the energy that passivation takes up, in eV, with atoms exchanged with their elements and the Fermi level at mid-gap in amorphous InGaZnO₄", "methods_and_checks": ["Plane-wave PAW DFT, with waves that fade out about a cutoff of 510 eV and end at 561, the one k-point (¼, ¼, ¼) and 0.01 eV of Gaussian smearing. The meta-GGA r²SCAN and the screened hybrid HSE06 each relaxed all the atoms, at a fixed lattice. The learned potential PET-MAD proposed the forms. Each defect is in its lowest held charge, and a group such as OH is whole unless a note says otherwise. A layer's band edges are calculated apart, in the same functional on a k-mesh, and lined up by the potential at its inner atoms. They are the bulk material's, and lack a thin layer's confinement, though a monolayer's are those of the lone sheet. A crystal's have r²SCAN's shift from spin–orbit coupling, which nothing else has, and a glass's lie in the tails of its bands. Against 10 measured activation energies of H₂'s reaction with dangling bonds and of the H's loss, with zero-point terms, HSE06 was 0.35 eV off on average (16% of their size). That missed our marks, but beat predicting no change between like cases. The others' mean misses were: HISS 0.36 eV (17%), r²SCAN 0.39 eV (18%). At the Si and Ge of a channel, its barriers counted from H₂ in the gas were on average 0.33 eV too low (21%), and its energies to free an H atom 0.48 eV too high (18%). Some of the measured barriers count from H₂ dissolved in the oxide, which could move that first error by 0.1 eV (6%) either way. Those are all in Si, SiGe, SiC or SiO₂, and no other material's, passivant's or step's energy was checked. r²SCAN's anharmonic X–H stretches were on average 2.6% from 12 measured ones, some of them on free surfaces. That failed our check, as it did no better between like cases than predicting no change. Against 10 measured levels of dangling bonds at Si and SiC under SiO₂, HSE06 was 0.58 eV off on average (28% of the gap). That failed our check, as it did no better between like cases than predicting no change. On Si its +1/0 levels were on average 0.31 eV too low (28%), and its 0/−1 levels 0.13 eV too high (12%). On SiC those of a C adatom over a second-layer C, which may not be the measured centre, were 2.01 eV too high (62%). Against 46 measured levels of main-group defects in bulk crystals, placed in the middle of such stacks' channels, HSE06 gave a value for 43, and was 0.13 eV off on average (7% of the gap). That missed our marks, but beat predicting no change between like cases. Against 24 measured levels of transition metals placed likewise, HSE06 was 0.18 eV off on average (13% of the gap). That passed our check. Against 9 measured levels in insulators, which are less surely assigned, HSE06 gave a value for 7, and was 0.54 eV off on average (8% of the insulator's calculated gap), mostly too low. That missed our marks, but beat predicting no change between like cases. Against 36 measured valence offsets at insulators, HSE06 was 0.73 eV off on average (36% of their size), mostly too low. That missed our marks, but beat predicting no change between like cases. HSE06's isotropic hyperfine couplings were a median of 22% from 9 measured ones. That missed our marks, but beat predicting no change between like cases. For amorphous Al₂O₃ on amorphous InGaZnO₄, the HSE06 barrier for holes from amorphous InGaZnO₄ into amorphous Al₂O₃, as a mean over its interfaces, is 1.21 eV (127%) under one laboratory's measurement, and has the opposite sign, so which side's band edge is the higher is probably wrong here."], "members": [{"member": "C", "note": "At mid-gap HSE06 has the charge +6 when bare, and +7 with the passivant. In HSE06's charge +7 and +5 the passivant isn't bonded to C271, as it is in the rest. A level between the two sorts moves the passivant, which may have a barrier. Bare: In HSE06 these atoms have left their sites in the clean stack, by up to 2.2 Å: in charge +6, Zn45, Zn48, O87, O93 and O128; in charge +4, Zn45, Zn48, O93 and O128. The energies and levels of such a charge include that rearrangement. Bare: In HSE06's charge +6 and +4 the stack has rebonded well beyond the defect, and an atom over 5 Å away has moved by over 1 Å. Its energy and levels include that rearrangement. Bare: In HSE06 the far atoms' potential fits the model of charge +6 and +4 poorly, so its correction is less sure. With the passivant: In HSE06 these atoms have left their sites in the clean stack, by up to 2.0 Å: in charge +7, In24, Zn45, Zn48, O87, O93 and O128; in charge +5, In24, Zn45, Zn48, O67, O93 and O128; in charge +4, Zn45, Zn48, O67, O93 and O128; in charge +3 and +2, Zn45, O93 and O128; in charge +1, O93 and O128. The energies and levels of such a charge include that rearrangement. With the passivant: In charge +5 and +4 the atoms ended in different forms in HSE06 and r²SCAN, so part of their difference is one of structure. With the passivant: In HSE06's charge +7, +5, +4, +3, +2 and +1 the stack has rebonded well beyond the defect, and an atom over 5 Å away has moved by over 1 Å. Its energy and levels include that rearrangement. With the passivant: In HSE06 the far atoms' potential fits the model of charge +7, +5 and +4 poorly, so its correction is less sure.", "HSE06": -0.46, "HISS": -0.5, "r²SCAN": -0.16}, {"member": "N", "note": "At mid-gap HSE06 has the charge +4 when bare, and +5 with the passivant. This site's other passivants may count from the higher form, so their energies needn't compare with these. Bare: In HSE06 these atoms have left their sites in the clean stack, by up to 2.6 Å: in charge +5 and +4, In24, Zn45, Zn48, Zn52, O93 and O128; in charge +3, In24, Zn45, Zn48, O93 and O128; in charge +2, Zn45, Zn48, O93 and O128; in charge +1, O93 and O128; in charge −1, O93. The energies and levels of such a charge include that rearrangement. Bare: In charge +3 the atoms ended in different forms in HSE06 and r²SCAN, so part of their difference is one of structure. Bare: In HSE06's charge +5, +4, +3, +2 and +1 the stack has rebonded well beyond the defect, and an atom over 5 Å away has moved by over 1 Å. Its energy and levels include that rearrangement. Bare: In HSE06 the far atoms' potential fits the model of charge +5, +4 and +3 poorly, so its correction is less sure. With the passivant: In HSE06 these atoms have left their sites in the clean stack, by up to 2.6 Å: in charge +6, +5 and +4, In24, Zn45, Zn48, Zn52, Zn60, O93 and O128; in charge +3 and +2, Zn45, Zn48, O93 and O128. The energies and levels of such a charge include that rearrangement. With the passivant: In charge +1 and 0 the atoms ended in different forms in HSE06 and r²SCAN, so part of their difference is one of structure. With the passivant: In HSE06's charge +6, +5 and +4 the stack has rebonded well beyond the defect, and an atom over 5 Å away has moved by over 1 Å. Its energy and levels include that rearrangement. With the passivant: In HSE06 the far atoms' potential fits the model of charge +6, +5, +4, +3 and +2 poorly, so its correction is less sure.", "HSE06": -1.56, "HISS": -1.73, "r²SCAN": -1.18}], "agreement": {"margin": 0.05, "all methods": {"on_each_member's_sign": {"agree": 2, "disagree": 0}, "on_each_pair's_order": {"agree": 1, "disagree": 0}}, "HISS against HSE06": {"on_each_member's_sign": {"agree": 2, "disagree": 0}, "on_each_pair's_order": {"agree": 1, "disagree": 0}, "mean_difference": -0.105, "mean_absolute_difference_as_percent_of_the_mean_size": 10.4, "mean_absolute_difference_in_changes_between_members_as_percent_of_their_mean_size": 11.8}, "r²SCAN against HSE06": {"on_each_member's_sign": {"agree": 2, "disagree": 0}, "on_each_pair's_order": {"agree": 1, "disagree": 0}, "mean_difference": 0.34, "mean_absolute_difference_as_percent_of_the_mean_size": 33.7, "mean_absolute_difference_in_changes_between_members_as_percent_of_their_mean_size": 7.3}}}, {"quantity": "the level +5/+4 with the passivant, in eV over the valence edge of amorphous InGaZnO₄", "methods_and_checks": ["Plane-wave PAW DFT, with waves that fade out about a cutoff of 510 eV and end at 561, the one k-point (¼, ¼, ¼) and 0.01 eV of Gaussian smearing. The meta-GGA r²SCAN and the screened hybrid HSE06 each relaxed all the atoms, at a fixed lattice. The learned potential PET-MAD proposed the forms. Each defect is in its lowest held charge, and a group such as OH is whole unless a note says otherwise. A layer's band edges are calculated apart, in the same functional on a k-mesh, and lined up by the potential at its inner atoms. They are the bulk material's, and lack a thin layer's confinement, though a monolayer's are those of the lone sheet. A crystal's have r²SCAN's shift from spin–orbit coupling, which nothing else has, and a glass's lie in the tails of its bands. Against 10 measured activation energies of H₂'s reaction with dangling bonds and of the H's loss, with zero-point terms, HSE06 was 0.35 eV off on average (16% of their size). That missed our marks, but beat predicting no change between like cases. The others' mean misses were: HISS 0.36 eV (17%), r²SCAN 0.39 eV (18%). At the Si and Ge of a channel, its barriers counted from H₂ in the gas were on average 0.33 eV too low (21%), and its energies to free an H atom 0.48 eV too high (18%). Some of the measured barriers count from H₂ dissolved in the oxide, which could move that first error by 0.1 eV (6%) either way. Those are all in Si, SiGe, SiC or SiO₂, and no other material's, passivant's or step's energy was checked. r²SCAN's anharmonic X–H stretches were on average 2.6% from 12 measured ones, some of them on free surfaces. That failed our check, as it did no better between like cases than predicting no change. Against 10 measured levels of dangling bonds at Si and SiC under SiO₂, HSE06 was 0.58 eV off on average (28% of the gap). That failed our check, as it did no better between like cases than predicting no change. On Si its +1/0 levels were on average 0.31 eV too low (28%), and its 0/−1 levels 0.13 eV too high (12%). On SiC those of a C adatom over a second-layer C, which may not be the measured centre, were 2.01 eV too high (62%). Against 46 measured levels of main-group defects in bulk crystals, placed in the middle of such stacks' channels, HSE06 gave a value for 43, and was 0.13 eV off on average (7% of the gap). That missed our marks, but beat predicting no change between like cases. Against 24 measured levels of transition metals placed likewise, HSE06 was 0.18 eV off on average (13% of the gap). That passed our check. Against 9 measured levels in insulators, which are less surely assigned, HSE06 gave a value for 7, and was 0.54 eV off on average (8% of the insulator's calculated gap), mostly too low. That missed our marks, but beat predicting no change between like cases. Against 36 measured valence offsets at insulators, HSE06 was 0.73 eV off on average (36% of their size), mostly too low. That missed our marks, but beat predicting no change between like cases. HSE06's isotropic hyperfine couplings were a median of 22% from 9 measured ones. That missed our marks, but beat predicting no change between like cases. For amorphous Al₂O₃ on amorphous InGaZnO₄, the HSE06 barrier for holes from amorphous InGaZnO₄ into amorphous Al₂O₃, as a mean over its interfaces, is 1.21 eV (127%) under one laboratory's measurement, and has the opposite sign, so which side's band edge is the higher is probably wrong here."], "members": [{"member": "C", "note": "In HSE06 these two charges are never the lowest together. In HSE06's charge +7 and +5 the passivant isn't bonded to C271, as it is in the rest. A level between the two sorts moves the passivant, which may have a barrier. Bare: In HSE06 these atoms have left their sites in the clean stack, by up to 2.2 Å: in charge +6, Zn45, Zn48, O87, O93 and O128; in charge +4, Zn45, Zn48, O93 and O128. The energies and levels of such a charge include that rearrangement. Bare: In HSE06's charge +6 and +4 the stack has rebonded well beyond the defect, and an atom over 5 Å away has moved by over 1 Å. Its energy and levels include that rearrangement. Bare: In HSE06 the far atoms' potential fits the model of charge +6 and +4 poorly, so its correction is less sure. With the passivant: In HSE06 these atoms have left their sites in the clean stack, by up to 2.0 Å: in charge +7, In24, Zn45, Zn48, O87, O93 and O128; in charge +5, In24, Zn45, Zn48, O67, O93 and O128; in charge +4, Zn45, Zn48, O67, O93 and O128; in charge +3 and +2, Zn45, O93 and O128; in charge +1, O93 and O128. The energies and levels of such a charge include that rearrangement. With the passivant: In charge +5 and +4 the atoms ended in different forms in HSE06 and r²SCAN, so part of their difference is one of structure. With the passivant: In HSE06's charge +7, +5, +4, +3, +2 and +1 the stack has rebonded well beyond the defect, and an atom over 5 Å away has moved by over 1 Å. Its energy and levels include that rearrangement. With the passivant: In HSE06 the far atoms' potential fits the model of charge +7, +5 and +4 poorly, so its correction is less sure.", "HSE06": 3.78, "HISS": 4.49, "TASK": 2.78, "r²SCAN": 2.84}, {"member": "N", "note": "In HSE06 these two charges are never the lowest together. This site's other passivants may count from the higher form, so their energies needn't compare with these. Bare: In HSE06 these atoms have left their sites in the clean stack, by up to 2.6 Å: in charge +5 and +4, In24, Zn45, Zn48, Zn52, O93 and O128; in charge +3, In24, Zn45, Zn48, O93 and O128; in charge +2, Zn45, Zn48, O93 and O128; in charge +1, O93 and O128; in charge −1, O93. The energies and levels of such a charge include that rearrangement. Bare: In charge +3 the atoms ended in different forms in HSE06 and r²SCAN, so part of their difference is one of structure. Bare: In HSE06's charge +5, +4, +3, +2 and +1 the stack has rebonded well beyond the defect, and an atom over 5 Å away has moved by over 1 Å. Its energy and levels include that rearrangement. Bare: In HSE06 the far atoms' potential fits the model of charge +5, +4 and +3 poorly, so its correction is less sure. With the passivant: In HSE06 these atoms have left their sites in the clean stack, by up to 2.6 Å: in charge +6, +5 and +4, In24, Zn45, Zn48, Zn52, Zn60, O93 and O128; in charge +3 and +2, Zn45, Zn48, O93 and O128. The energies and levels of such a charge include that rearrangement. With the passivant: In charge +1 and 0 the atoms ended in different forms in HSE06 and r²SCAN, so part of their difference is one of structure. With the passivant: In HSE06's charge +6, +5 and +4 the stack has rebonded well beyond the defect, and an atom over 5 Å away has moved by over 1 Å. Its energy and levels include that rearrangement. With the passivant: In HSE06 the far atoms' potential fits the model of charge +6, +5, +4, +3 and +2 poorly, so its correction is less sure.", "HSE06": 2.3, "HISS": 2.9, "TASK": 1.48, "r²SCAN": 1.35}], "agreement": {"margin": 0.05, "HISS against HSE06": {"on_each_member's_sign": {"agree": 2, "disagree": 0}, "on_each_pair's_order": {"agree": 1, "disagree": 0}, "mean_difference": 0.655, "mean_absolute_difference_as_percent_of_the_mean_size": 21.5, "mean_absolute_difference_in_changes_between_members_as_percent_of_their_mean_size": 7.4}, "TASK against HSE06": {"on_each_member's_sign": {"agree": 2, "disagree": 0}, "on_each_pair's_order": {"agree": 1, "disagree": 0}, "mean_difference": -0.91, "mean_absolute_difference_as_percent_of_the_mean_size": 29.9, "mean_absolute_difference_in_changes_between_members_as_percent_of_their_mean_size": 12.2}, "r²SCAN against HSE06": {"on_each_member's_sign": {"agree": 2, "disagree": 0}, "on_each_pair's_order": {"agree": 1, "disagree": 0}, "mean_difference": -0.945, "mean_absolute_difference_as_percent_of_the_mean_size": 31.1, "mean_absolute_difference_in_changes_between_members_as_percent_of_their_mean_size": 0.7}}}, {"quantity": "the level +4/+3 with the passivant, in eV over the valence edge of amorphous InGaZnO₄", "methods_and_checks": ["Plane-wave PAW DFT, with waves that fade out about a cutoff of 510 eV and end at 561, the one k-point (¼, ¼, ¼) and 0.01 eV of Gaussian smearing. The meta-GGA r²SCAN and the screened hybrid HSE06 each relaxed all the atoms, at a fixed lattice. The learned potential PET-MAD proposed the forms. Each defect is in its lowest held charge, and a group such as OH is whole unless a note says otherwise. A layer's band edges are calculated apart, in the same functional on a k-mesh, and lined up by the potential at its inner atoms. They are the bulk material's, and lack a thin layer's confinement, though a monolayer's are those of the lone sheet. A crystal's have r²SCAN's shift from spin–orbit coupling, which nothing else has, and a glass's lie in the tails of its bands. Against 10 measured activation energies of H₂'s reaction with dangling bonds and of the H's loss, with zero-point terms, HSE06 was 0.35 eV off on average (16% of their size). That missed our marks, but beat predicting no change between like cases. The others' mean misses were: HISS 0.36 eV (17%), r²SCAN 0.39 eV (18%). At the Si and Ge of a channel, its barriers counted from H₂ in the gas were on average 0.33 eV too low (21%), and its energies to free an H atom 0.48 eV too high (18%). Some of the measured barriers count from H₂ dissolved in the oxide, which could move that first error by 0.1 eV (6%) either way. Those are all in Si, SiGe, SiC or SiO₂, and no other material's, passivant's or step's energy was checked. r²SCAN's anharmonic X–H stretches were on average 2.6% from 12 measured ones, some of them on free surfaces. That failed our check, as it did no better between like cases than predicting no change. Against 10 measured levels of dangling bonds at Si and SiC under SiO₂, HSE06 was 0.58 eV off on average (28% of the gap). That failed our check, as it did no better between like cases than predicting no change. On Si its +1/0 levels were on average 0.31 eV too low (28%), and its 0/−1 levels 0.13 eV too high (12%). On SiC those of a C adatom over a second-layer C, which may not be the measured centre, were 2.01 eV too high (62%). Against 46 measured levels of main-group defects in bulk crystals, placed in the middle of such stacks' channels, HSE06 gave a value for 43, and was 0.13 eV off on average (7% of the gap). That missed our marks, but beat predicting no change between like cases. Against 24 measured levels of transition metals placed likewise, HSE06 was 0.18 eV off on average (13% of the gap). That passed our check. Against 9 measured levels in insulators, which are less surely assigned, HSE06 gave a value for 7, and was 0.54 eV off on average (8% of the insulator's calculated gap), mostly too low. That missed our marks, but beat predicting no change between like cases. Against 36 measured valence offsets at insulators, HSE06 was 0.73 eV off on average (36% of their size), mostly too low. That missed our marks, but beat predicting no change between like cases. HSE06's isotropic hyperfine couplings were a median of 22% from 9 measured ones. That missed our marks, but beat predicting no change between like cases. For amorphous Al₂O₃ on amorphous InGaZnO₄, the HSE06 barrier for holes from amorphous InGaZnO₄ into amorphous Al₂O₃, as a mean over its interfaces, is 1.21 eV (127%) under one laboratory's measurement, and has the opposite sign, so which side's band edge is the higher is probably wrong here."], "members": [{"member": "C", "note": "In HSE06 these two charges are never the lowest together. In HSE06's charge +7 and +5 the passivant isn't bonded to C271, as it is in the rest. A level between the two sorts moves the passivant, which may have a barrier. Bare: In HSE06 these atoms have left their sites in the clean stack, by up to 2.2 Å: in charge +6, Zn45, Zn48, O87, O93 and O128; in charge +4, Zn45, Zn48, O93 and O128. The energies and levels of such a charge include that rearrangement. Bare: In HSE06's charge +6 and +4 the stack has rebonded well beyond the defect, and an atom over 5 Å away has moved by over 1 Å. Its energy and levels include that rearrangement. Bare: In HSE06 the far atoms' potential fits the model of charge +6 and +4 poorly, so its correction is less sure. With the passivant: In HSE06 these atoms have left their sites in the clean stack, by up to 2.0 Å: in charge +7, In24, Zn45, Zn48, O87, O93 and O128; in charge +5, In24, Zn45, Zn48, O67, O93 and O128; in charge +4, Zn45, Zn48, O67, O93 and O128; in charge +3 and +2, Zn45, O93 and O128; in charge +1, O93 and O128. The energies and levels of such a charge include that rearrangement. With the passivant: In charge +5 and +4 the atoms ended in different forms in HSE06 and r²SCAN, so part of their difference is one of structure. With the passivant: In HSE06's charge +7, +5, +4, +3, +2 and +1 the stack has rebonded well beyond the defect, and an atom over 5 Å away has moved by over 1 Å. Its energy and levels include that rearrangement. With the passivant: In HSE06 the far atoms' potential fits the model of charge +7, +5 and +4 poorly, so its correction is less sure.", "HSE06": 1.1, "HISS": 1.43, "TASK": 0.23, "r²SCAN": 0.21}, {"member": "N", "note": "In HSE06 these two charges are never the lowest together. This site's other passivants may count from the higher form, so their energies needn't compare with these. Bare: In HSE06 these atoms have left their sites in the clean stack, by up to 2.6 Å: in charge +5 and +4, In24, Zn45, Zn48, Zn52, O93 and O128; in charge +3, In24, Zn45, Zn48, O93 and O128; in charge +2, Zn45, Zn48, O93 and O128; in charge +1, O93 and O128; in charge −1, O93. The energies and levels of such a charge include that rearrangement. Bare: In charge +3 the atoms ended in different forms in HSE06 and r²SCAN, so part of their difference is one of structure. Bare: In HSE06's charge +5, +4, +3, +2 and +1 the stack has rebonded well beyond the defect, and an atom over 5 Å away has moved by over 1 Å. Its energy and levels include that rearrangement. Bare: In HSE06 the far atoms' potential fits the model of charge +5, +4 and +3 poorly, so its correction is less sure. With the passivant: In HSE06 these atoms have left their sites in the clean stack, by up to 2.6 Å: in charge +6, +5 and +4, In24, Zn45, Zn48, Zn52, Zn60, O93 and O128; in charge +3 and +2, Zn45, Zn48, O93 and O128. The energies and levels of such a charge include that rearrangement. With the passivant: In charge +1 and 0 the atoms ended in different forms in HSE06 and r²SCAN, so part of their difference is one of structure. With the passivant: In HSE06's charge +6, +5 and +4 the stack has rebonded well beyond the defect, and an atom over 5 Å away has moved by over 1 Å. Its energy and levels include that rearrangement. With the passivant: In HSE06 the far atoms' potential fits the model of charge +6, +5, +4, +3 and +2 poorly, so its correction is less sure.", "HSE06": 1.21, "HISS": 1.71, "TASK": -0.16, "r²SCAN": 0.18}], "agreement": {"margin": 0.05, "HISS against HSE06": {"on_each_member's_sign": {"agree": 2, "disagree": 0}, "on_each_pair's_order": {"agree": 1, "disagree": 0}, "mean_difference": 0.415, "mean_absolute_difference_as_percent_of_the_mean_size": 35.9, "mean_absolute_difference_in_changes_between_members_as_percent_of_their_mean_size": 154.5}, "TASK against HSE06": {"on_each_member's_sign": {"agree": 1, "disagree": 1}, "on_each_pair's_order": {"agree": 0, "disagree": 1}, "mean_difference": -1.12, "mean_absolute_difference_as_percent_of_the_mean_size": 97.0, "mean_absolute_difference_in_changes_between_members_as_percent_of_their_mean_size": 454.5}, "r²SCAN against HSE06": {"on_each_member's_sign": {"agree": 2, "disagree": 0}, "on_each_pair's_order": {"agree": 0, "disagree": 0, "too_close_to_tell": 1}, "mean_difference": -0.96, "mean_absolute_difference_as_percent_of_the_mean_size": 83.1, "mean_absolute_difference_in_changes_between_members_as_percent_of_their_mean_size": 127.3}}}, {"quantity": "the level +3/+2 with the passivant, in eV over the valence edge of amorphous InGaZnO₄", "methods_and_checks": ["Plane-wave PAW DFT, with waves that fade out about a cutoff of 510 eV and end at 561, the one k-point (¼, ¼, ¼) and 0.01 eV of Gaussian smearing. The meta-GGA r²SCAN and the screened hybrid HSE06 each relaxed all the atoms, at a fixed lattice. The learned potential PET-MAD proposed the forms. Each defect is in its lowest held charge, and a group such as OH is whole unless a note says otherwise. A layer's band edges are calculated apart, in the same functional on a k-mesh, and lined up by the potential at its inner atoms. They are the bulk material's, and lack a thin layer's confinement, though a monolayer's are those of the lone sheet. A crystal's have r²SCAN's shift from spin–orbit coupling, which nothing else has, and a glass's lie in the tails of its bands. Against 10 measured activation energies of H₂'s reaction with dangling bonds and of the H's loss, with zero-point terms, HSE06 was 0.35 eV off on average (16% of their size). That missed our marks, but beat predicting no change between like cases. The others' mean misses were: HISS 0.36 eV (17%), r²SCAN 0.39 eV (18%). At the Si and Ge of a channel, its barriers counted from H₂ in the gas were on average 0.33 eV too low (21%), and its energies to free an H atom 0.48 eV too high (18%). Some of the measured barriers count from H₂ dissolved in the oxide, which could move that first error by 0.1 eV (6%) either way. Those are all in Si, SiGe, SiC or SiO₂, and no other material's, passivant's or step's energy was checked. r²SCAN's anharmonic X–H stretches were on average 2.6% from 12 measured ones, some of them on free surfaces. That failed our check, as it did no better between like cases than predicting no change. Against 10 measured levels of dangling bonds at Si and SiC under SiO₂, HSE06 was 0.58 eV off on average (28% of the gap). That failed our check, as it did no better between like cases than predicting no change. On Si its +1/0 levels were on average 0.31 eV too low (28%), and its 0/−1 levels 0.13 eV too high (12%). On SiC those of a C adatom over a second-layer C, which may not be the measured centre, were 2.01 eV too high (62%). Against 46 measured levels of main-group defects in bulk crystals, placed in the middle of such stacks' channels, HSE06 gave a value for 43, and was 0.13 eV off on average (7% of the gap). That missed our marks, but beat predicting no change between like cases. Against 24 measured levels of transition metals placed likewise, HSE06 was 0.18 eV off on average (13% of the gap). That passed our check. Against 9 measured levels in insulators, which are less surely assigned, HSE06 gave a value for 7, and was 0.54 eV off on average (8% of the insulator's calculated gap), mostly too low. That missed our marks, but beat predicting no change between like cases. Against 36 measured valence offsets at insulators, HSE06 was 0.73 eV off on average (36% of their size), mostly too low. That missed our marks, but beat predicting no change between like cases. HSE06's isotropic hyperfine couplings were a median of 22% from 9 measured ones. That missed our marks, but beat predicting no change between like cases. For amorphous Al₂O₃ on amorphous InGaZnO₄, the HSE06 barrier for holes from amorphous InGaZnO₄ into amorphous Al₂O₃, as a mean over its interfaces, is 1.21 eV (127%) under one laboratory's measurement, and has the opposite sign, so which side's band edge is the higher is probably wrong here."], "members": [{"member": "C", "note": "In HSE06 these two charges are never the lowest together. In HSE06's charge +7 and +5 the passivant isn't bonded to C271, as it is in the rest. A level between the two sorts moves the passivant, which may have a barrier. Bare: In HSE06 these atoms have left their sites in the clean stack, by up to 2.2 Å: in charge +6, Zn45, Zn48, O87, O93 and O128; in charge +4, Zn45, Zn48, O93 and O128. The energies and levels of such a charge include that rearrangement. Bare: In HSE06's charge +6 and +4 the stack has rebonded well beyond the defect, and an atom over 5 Å away has moved by over 1 Å. Its energy and levels include that rearrangement. Bare: In HSE06 the far atoms' potential fits the model of charge +6 and +4 poorly, so its correction is less sure. With the passivant: In HSE06 these atoms have left their sites in the clean stack, by up to 2.0 Å: in charge +7, In24, Zn45, Zn48, O87, O93 and O128; in charge +5, In24, Zn45, Zn48, O67, O93 and O128; in charge +4, Zn45, Zn48, O67, O93 and O128; in charge +3 and +2, Zn45, O93 and O128; in charge +1, O93 and O128. The energies and levels of such a charge include that rearrangement. With the passivant: In charge +5 and +4 the atoms ended in different forms in HSE06 and r²SCAN, so part of their difference is one of structure. With the passivant: In HSE06's charge +7, +5, +4, +3, +2 and +1 the stack has rebonded well beyond the defect, and an atom over 5 Å away has moved by over 1 Å. Its energy and levels include that rearrangement. With the passivant: In HSE06 the far atoms' potential fits the model of charge +7, +5 and +4 poorly, so its correction is less sure."}, {"member": "N", "note": "In HSE06 these two charges are never the lowest together. This site's other passivants may count from the higher form, so their energies needn't compare with these. Bare: In HSE06 these atoms have left their sites in the clean stack, by up to 2.6 Å: in charge +5 and +4, In24, Zn45, Zn48, Zn52, O93 and O128; in charge +3, In24, Zn45, Zn48, O93 and O128; in charge +2, Zn45, Zn48, O93 and O128; in charge +1, O93 and O128; in charge −1, O93. The energies and levels of such a charge include that rearrangement. Bare: In charge +3 the atoms ended in different forms in HSE06 and r²SCAN, so part of their difference is one of structure. Bare: In HSE06's charge +5, +4, +3, +2 and +1 the stack has rebonded well beyond the defect, and an atom over 5 Å away has moved by over 1 Å. Its energy and levels include that rearrangement. Bare: In HSE06 the far atoms' potential fits the model of charge +5, +4 and +3 poorly, so its correction is less sure. With the passivant: In HSE06 these atoms have left their sites in the clean stack, by up to 2.6 Å: in charge +6, +5 and +4, In24, Zn45, Zn48, Zn52, Zn60, O93 and O128; in charge +3 and +2, Zn45, Zn48, O93 and O128. The energies and levels of such a charge include that rearrangement. With the passivant: In charge +1 and 0 the atoms ended in different forms in HSE06 and r²SCAN, so part of their difference is one of structure. With the passivant: In HSE06's charge +6, +5 and +4 the stack has rebonded well beyond the defect, and an atom over 5 Å away has moved by over 1 Å. Its energy and levels include that rearrangement. With the passivant: In HSE06 the far atoms' potential fits the model of charge +6, +5, +4, +3 and +2 poorly, so its correction is less sure.", "HSE06": 1.8, "HISS": 2.37, "TASK": 0.91, "r²SCAN": 0.91}]}, {"quantity": "the level +2/+1 with the passivant, in eV over the valence edge of amorphous InGaZnO₄", "methods_and_checks": ["Plane-wave PAW DFT, with waves that fade out about a cutoff of 510 eV and end at 561, the one k-point (¼, ¼, ¼) and 0.01 eV of Gaussian smearing. The meta-GGA r²SCAN and the screened hybrid HSE06 each relaxed all the atoms, at a fixed lattice. The learned potential PET-MAD proposed the forms. Each defect is in its lowest held charge, and a group such as OH is whole unless a note says otherwise. A layer's band edges are calculated apart, in the same functional on a k-mesh, and lined up by the potential at its inner atoms. They are the bulk material's, and lack a thin layer's confinement, though a monolayer's are those of the lone sheet. A crystal's have r²SCAN's shift from spin–orbit coupling, which nothing else has, and a glass's lie in the tails of its bands. Against 10 measured activation energies of H₂'s reaction with dangling bonds and of the H's loss, with zero-point terms, HSE06 was 0.35 eV off on average (16% of their size). That missed our marks, but beat predicting no change between like cases. The others' mean misses were: HISS 0.36 eV (17%), r²SCAN 0.39 eV (18%). At the Si and Ge of a channel, its barriers counted from H₂ in the gas were on average 0.33 eV too low (21%), and its energies to free an H atom 0.48 eV too high (18%). Some of the measured barriers count from H₂ dissolved in the oxide, which could move that first error by 0.1 eV (6%) either way. Those are all in Si, SiGe, SiC or SiO₂, and no other material's, passivant's or step's energy was checked. r²SCAN's anharmonic X–H stretches were on average 2.6% from 12 measured ones, some of them on free surfaces. That failed our check, as it did no better between like cases than predicting no change. Against 10 measured levels of dangling bonds at Si and SiC under SiO₂, HSE06 was 0.58 eV off on average (28% of the gap). That failed our check, as it did no better between like cases than predicting no change. On Si its +1/0 levels were on average 0.31 eV too low (28%), and its 0/−1 levels 0.13 eV too high (12%). On SiC those of a C adatom over a second-layer C, which may not be the measured centre, were 2.01 eV too high (62%). Against 46 measured levels of main-group defects in bulk crystals, placed in the middle of such stacks' channels, HSE06 gave a value for 43, and was 0.13 eV off on average (7% of the gap). That missed our marks, but beat predicting no change between like cases. Against 24 measured levels of transition metals placed likewise, HSE06 was 0.18 eV off on average (13% of the gap). That passed our check. Against 9 measured levels in insulators, which are less surely assigned, HSE06 gave a value for 7, and was 0.54 eV off on average (8% of the insulator's calculated gap), mostly too low. That missed our marks, but beat predicting no change between like cases. Against 36 measured valence offsets at insulators, HSE06 was 0.73 eV off on average (36% of their size), mostly too low. That missed our marks, but beat predicting no change between like cases. HSE06's isotropic hyperfine couplings were a median of 22% from 9 measured ones. That missed our marks, but beat predicting no change between like cases. For amorphous Al₂O₃ on amorphous InGaZnO₄, the HSE06 barrier for holes from amorphous InGaZnO₄ into amorphous Al₂O₃, as a mean over its interfaces, is 1.21 eV (127%) under one laboratory's measurement, and has the opposite sign, so which side's band edge is the higher is probably wrong here."], "members": [{"member": "C", "note": "In HSE06 these two charges are never the lowest together. In HSE06's charge +7 and +5 the passivant isn't bonded to C271, as it is in the rest. A level between the two sorts moves the passivant, which may have a barrier. Bare: In HSE06 these atoms have left their sites in the clean stack, by up to 2.2 Å: in charge +6, Zn45, Zn48, O87, O93 and O128; in charge +4, Zn45, Zn48, O93 and O128. The energies and levels of such a charge include that rearrangement. Bare: In HSE06's charge +6 and +4 the stack has rebonded well beyond the defect, and an atom over 5 Å away has moved by over 1 Å. Its energy and levels include that rearrangement. Bare: In HSE06 the far atoms' potential fits the model of charge +6 and +4 poorly, so its correction is less sure. With the passivant: In HSE06 these atoms have left their sites in the clean stack, by up to 2.0 Å: in charge +7, In24, Zn45, Zn48, O87, O93 and O128; in charge +5, In24, Zn45, Zn48, O67, O93 and O128; in charge +4, Zn45, Zn48, O67, O93 and O128; in charge +3 and +2, Zn45, O93 and O128; in charge +1, O93 and O128. The energies and levels of such a charge include that rearrangement. With the passivant: In charge +5 and +4 the atoms ended in different forms in HSE06 and r²SCAN, so part of their difference is one of structure. With the passivant: In HSE06's charge +7, +5, +4, +3, +2 and +1 the stack has rebonded well beyond the defect, and an atom over 5 Å away has moved by over 1 Å. Its energy and levels include that rearrangement. With the passivant: In HSE06 the far atoms' potential fits the model of charge +7, +5 and +4 poorly, so its correction is less sure."}, {"member": "N", "note": "In HSE06 these two charges are never the lowest together. This site's other passivants may count from the higher form, so their energies needn't compare with these. Bare: In HSE06 these atoms have left their sites in the clean stack, by up to 2.6 Å: in charge +5 and +4, In24, Zn45, Zn48, Zn52, O93 and O128; in charge +3, In24, Zn45, Zn48, O93 and O128; in charge +2, Zn45, Zn48, O93 and O128; in charge +1, O93 and O128; in charge −1, O93. The energies and levels of such a charge include that rearrangement. Bare: In charge +3 the atoms ended in different forms in HSE06 and r²SCAN, so part of their difference is one of structure. Bare: In HSE06's charge +5, +4, +3, +2 and +1 the stack has rebonded well beyond the defect, and an atom over 5 Å away has moved by over 1 Å. Its energy and levels include that rearrangement. Bare: In HSE06 the far atoms' potential fits the model of charge +5, +4 and +3 poorly, so its correction is less sure. With the passivant: In HSE06 these atoms have left their sites in the clean stack, by up to 2.6 Å: in charge +6, +5 and +4, In24, Zn45, Zn48, Zn52, Zn60, O93 and O128; in charge +3 and +2, Zn45, Zn48, O93 and O128. The energies and levels of such a charge include that rearrangement. With the passivant: In charge +1 and 0 the atoms ended in different forms in HSE06 and r²SCAN, so part of their difference is one of structure. With the passivant: In HSE06's charge +6, +5 and +4 the stack has rebonded well beyond the defect, and an atom over 5 Å away has moved by over 1 Å. Its energy and levels include that rearrangement. With the passivant: In HSE06 the far atoms' potential fits the model of charge +6, +5, +4, +3 and +2 poorly, so its correction is less sure.", "HSE06": 2.53, "HISS": 3.01, "TASK": 1.2, "r²SCAN": 1.76}]}]}